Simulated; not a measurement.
{"formula": "PtZn8", "space_group": "I4/mmm", "property": "optical response and colour of a metal", "method": {"name": "r²SCAN", "program": "dft", "known_error": "In our tests on 21 metals, its reflectance near 633 nm missed the measured one by 4 percentage points in the median, but by 19 to 28 in copper, TiN and AuAl₂, and in an earlier test by 38 in VN."}, "notes": ["The spectrum is that of independent particles, without local fields or spin–orbit coupling. The free electrons' damping isn't calculated, but taken as 0.1 eV. The transitions between bands are smeared by 0.1 eV, and their lifetimes, which would smooth peaks and dips, are left out.", "A reflectance is a flat surface's at normal incidence, and the colour is that of its mirror reflection in daylight. They and ε are means over polarisations. The film is free-standing and has that mean ε, and the sunlight is AM1.5G. The sphere is far smaller than the wavelength, and a value for a range is a mean over photon energy.", "The lowest plasmon is taken as the first energy at which ε₁ rises through zero with an ε₂ under 2, or under 5 if that zero is sharp. The strongest peak of energy loss can lie far higher. Over 8 eV ε₁ often grazes zero, so the plasmon can be many eV wide, and another zero could have counted. Its energy hasn't been tested against measurement."], "values": {"unscreened_plasma_energy_of_free_electrons_eV": 7.8, "least_unscreened_plasma_energy_over_polarisations_eV": 7.38, "polarisation_of_plasmon_and_onset": "along c", "lowest_plasmon_eV": 13.16, "interband_onset_eV": null, "reflectance_percent": {"450 nm": 73, "550 nm": 77, "633 nm": 79, "650 nm": 79}, "permittivity_at_633_nm": {"ε1": -25, "ε2": 22}, "interband_ε2": {"0.5 eV": 91, "0.75 eV": 67, "1 eV": 61, "1.25 eV": 45, "1.5 eV": 34, "2 eV": 20, "3 eV": 9.1, "5 eV": 5.5}, "plasmonic_quality_−ε1/ε2_at_633_nm": 1.2, "colour_CIELAB": {"L*": 91, "a*": -1, "b*": 4, "C*": 4}, "sunlight_absorbed_by_an_opaque_piece_percent": 21, "daylight_through_a_10_nm_film_percent": 18, "width_of_hyperbolic_range_eV": 0.0, "absorption_of_a_small_sphere_in_water_um2_per_um3": {"400 to 700 nm": 12, "700 to 1350 nm": 2.0}, "mean_interband_ε2_from_800_to_2500_nm": 57}, "structure": {"cell": {"a": 8.165, "c": 3.776}, "sites": [["Pt", "2a", 0, 0, 0], ["Zn", "8h", 0.3331, 0.3331, 0], ["Zn", "8i", 0.3338, 0, 0]], "relaxed_in": "r²SCAN", "starting_structure": "a calculated one from the Alexandria database"}, "ground_state": {"method": "r²SCAN", "program": "dft", "energy_above_hull_meV_per_atom": 62, "magnetic_order": "none"}, "notes_on_the_results": {"notes": ["The free electrons' plasma energy is 7.80 eV (7.4 across c and 8.6 along c). The plasmon is given for light polarised along c, where the crystal conducts best. With the transitions between bands, the lowest plasmon lies at 13.16 eV, where that polarisation's ε₁ rises through zero and ε₂, with the free electrons' part, is 1.2.", "For light polarised along c, the ε₂ of the transitions between bands is already over 1 at 0.3 eV, the lowest energy that is looked at, so no onset is given. A clear window, in which it stays under 1 just above the plasmon, is looked for only where the plasmon lies under 5 eV.", "At 633 nm, depending on the polarisation, it reflects 78% across c and 82% along c, a contrast of 5 points by the unrounded values.", "The absorption of a small sphere of it in water has no strong, clear peak between 0.5 and 5 eV, but rises to 78 μm² per μm³ by 5 eV. The sphere's plasmon needs ε₁ near −3.5 and a small ε₂."]}, "run_times": {"this_property": ["r²SCAN single point with independent-particle optics (9 atoms, 648 k-points, 103 bands, k·p interpolation between the k-points): 87 s on 4 vCPUs (AMD EPYC)."]}}